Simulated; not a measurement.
{"formula": "PdPt3As", "space_group": "Cmcm", "property": "relaxed structure and formation energy", "method": {"name": "r²SCAN", "program": "our DFT code", "known_error": "On compounds other than oxides and halides in our tests, it missed measured formation enthalpies by 0.06 eV per atom and volumes by 1.6% on average. Its competing phases and elements may have used any of our builds. Put on one zero, their energies agreed within 0.13 meV per atom in nine of ten, but about one magnetic run in fifty ended in another state."}, "notes": ["A learned potential took the relaxation's first steps, and DFT finished it. No distortion of lower symmetry was looked for, except any that an order of spins or orbitals brings, so the crystal may be unstable against one.", "The values with spin–orbit coupling rest on a further run, with no atom moved. All the others leave it out. In our tests on six compounds, our DFT code and VASP differed by 0.01 eV per atom on average in the coupling's effect on the formation energy.", "The hull is built from a list of measured and predicted phases of these elements, in the same method. Most of those were relaxed by a learned potential and then loosely by DFT, which in a few left the potential's cell as it was.", "In our tests the cohesive energies of 22 transition metals missed by 0.4 eV per atom on average, and a compound carries its elements' errors in proportion.", "The states at the Fermi level are averaged over about 0.1 eV.", "A label such as Pt1 counts that element's sites, in the structure's order.", "The formation energy is relative to fcc Pd (ferromagnetic in r²SCAN, unlike the real metal; the moments lower that metal by about 10 meV per Pd atom), fcc Pt and black As (not its usual form).", "Our list of phases has no other structure of this formula, so none was compared."], "structure": {"cell": {"a": 4.063, "b": 10.346, "c": 7.691}, "sites": [["Pd", "4c", 0, 0.1465, 0.25], ["Pt", "4c", 0, 0.8515, 0.25], ["Pt", "8f", 0, 0.3492, 0.5019], ["As", "4c", 0, 0.4972, 0.25]], "relaxed_in": "r²SCAN", "before_relaxation": {"source": "a calculated one from the Alexandria database", "space_group": "Cmcm", "cell": {"a": 4.098, "b": 10.376, "c": 7.801}, "sites": [["Pd", "4c", 0, 0.1465, 0.25], ["Pt", "4c", 0, 0.8512, 0.25], ["Pt", "8f", 0, 0.3495, 0.5015], ["As", "4c", 0, 0.4976, 0.25]]}}, "values": {"formation_energy_eV_per_atom": -0.183, "energy_above_hull_meV_per_atom": 41, "cohesive_energy_eV_per_atom": 4.98, "band_gap_eV": 0.0, "states_at_fermi_level_per_eV_per_atom": 0.47, "unenhanced_sommerfeld_coefficient_mJ_per_K2_per_mol_of_atoms": 1.1, "density_g_per_cm3": 15.75, "volume_Å3_per_atom": 16.16, "magnetic_order": "none", "formation_energy_with_spin_orbit_eV_per_atom": -0.155, "band_gap_with_spin_orbit_eV": 0.0, "states_at_fermi_level_with_spin_orbit_per_eV_per_atom": 0.46, "dimensions_of_bonding": 3, "is_polar": false, "nearest_neighbours_Å": {"Pt–As": 2.47, "Pd–As": 2.55}, "neighbours": {"Pd": "2 As at 2.55 Å and 9 Pt at 2.79 to 3.05 Å", "Pt1": "2 As at 2.53 Å (107° apart), 6 Pt (4 at 2.81 and 2 at 2.82 Å) and 3 Pd (2 at 2.94 and 1 at 3.05 Å)", "Pt2": "2 As at 2.47 and 2.48 Å (102° apart), 3 Pd (2 at 2.79 and 1 at 2.86 Å) and 6 Pt at 2.81 to 3.12 Å", "As": "6 Pt (2 at 2.47, 2 at 2.48 and 2 at 2.53 Å) and 2 Pd at 2.55 Å [AsPt₆Pd₂ cube]"}, "lowest_mixture_of_other_formulas": [{"formula": "Pt5As2", "space_group": "C2/c", "share_of_atoms": 0.467, "formation_energy_eV_per_atom": -0.269, "structure_is_by_analogy": true}, {"formula": "Pd3As", "space_group": "I-4", "share_of_atoms": 0.267, "formation_energy_eV_per_atom": -0.368, "structure_is_from": "the Materials Project"}, {"formula": "Pt", "share_of_atoms": 0.267}], "energy_above_that_mixture_meV_per_atom": 41}, "notes_on_the_results": {"notes": ["No lower state came from starting with parallel spins."]}, "run_times": {"relaxation_and_ground_state": ["The learned potential PET-MAD, first guess at the structure, which DFT may not use (10 atoms): 9 s on 4 vCPUs (AMD EPYC).", "Our DFT code, r²SCAN single point, 5 runs (10 atoms): from 13 s (240 k-points, light settings) to 35 s (600 k-points) on 4 vCPUs (AMD EPYC), summing to 99 s.", "Our DFT code, r²SCAN relaxation, 2 runs (10 atoms): 17 s (240 k-points, 7 steps) and 22 s (600 k-points, 5 steps) on 16 vCPUs (AMD EPYC).", "Our DFT code, r²SCAN single point with band energies (10 atoms, 288 k-points, bands at 270 k-points): 18 s on 16 vCPUs (AMD EPYC).", "Our DFT code, r²SCAN single point with density of states (10 atoms, 108 k-points, 864-point k-mesh for the density of states): 12 s on 16 vCPUs (AMD EPYC).", "Our DFT code, r²SCAN+SOC single point with density of states (10 atoms, 108 k-points, 864-point k-mesh for the density of states): 32 s on 16 vCPUs (AMD EPYC).", "Together these used 34 vCPU-minutes."]}}